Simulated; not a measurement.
{"formula": "Lu4Zr3O12", "space_group": "P-1", "property": "Seebeck coefficient against doping and temperature", "of": {"carriers": "electrons"}, "method": {"name": "Boltzmann equation at a constant relaxation time, on HSE06's bands with spin–orbit coupling, as our own script fitted them to its levels and r²SCAN's", "program": "The DFT code and BoltzTraP2 26.3.1", "known_error": "In our only tests with gaps over 1 eV in r²SCAN, on three oxides and TiCoSb, whose gaps reach 2.2 eV, it fell short of all 14 measured coefficients, typically by a third."}, "notes": ["BoltzTraP2 interpolated the bands from 243 k-points that symmetry leaves distinct, and misses further points near the edges by about 3 meV.", "Each mass is that of one parabolic band with as many electrons and the same conductivity or Seebeck coefficient.", "The values without an axis are for grains of all orientations side by side. In so low a symmetry the axes are the conductivity's principal ones, which are found anew at each doping and temperature.", "While one sign of carrier conducts, the coefficient depends on how the relaxation time changes with energy, and not on its length. The second set of values has scattering in proportion to the density of states, which in doped crystals missed measurements by more, nearly always falling short, and sometimes had the wrong sign.", "The highest power factor is sought among the dopings of 10¹⁷ to 10²¹ per cm³ that give the coefficient the carriers' own sign, and leave the Fermi level within 0.5 eV of the gap.", "Doping only moves the Fermi level in the static crystal's bands, which is crude at 10²¹ per cm³. Phonon drag and polarons are left out, and whether the crystal can be so doped or so heated isn't calculated.", "The remaining notes are on the crystal's structure and ground state.", "The gap in r²SCAN is typically 20 to 30% too narrow, by our tests."], "caution": "Some of these results are doubtful; see the notes after them.", "structure": {"cell": {"a": 6.267, "b": 6.287, "c": 6.432, "alpha": 99.78, "beta": 98.94, "gamma": 99.42}, "sites": [["Lu", "2i", 0.307, 0.1355, 0.6108], ["Lu", "2i", 0.3892, 0.6984, 0.865], ["Zr", "1a", 0, 0, 0], ["Zr", "2i", 0.1498, 0.6048, 0.3257], ["O", "2i", 0.0335, 0.6767, 0.8922], ["O", "2i", 0.0814, 0.9207, 0.3111], ["O", "2i", 0.1736, 0.4278, 0.5738], ["O", "2i", 0.3162, 0.0706, 0.9404], ["O", "2i", 0.4153, 0.5804, 0.1783], ["O", "2i", 0.416, 0.8132, 0.5683]], "relaxed_in": "r²SCAN", "starting_structure": "a calculated one from the Materials Project"}, "values": {"net_doping_per_cm3": [1e+18, 1e+19, 1e+20, 1e+21], "seebeck_coefficient_microvolt_per_K": {"300 K": [-587, -390, -202, -70], "600 K": [-684, -486, -291, -117], "900 K": [-734, -536, -339, -150]}, "seebeck_coefficient_with_scattering_by_density_of_states_microvolt_per_K": {"300 K": [-527, -330, -145, -5], "600 K": [-614, -416, -221, -48], "900 K": [-669, -471, -274, -87]}, "seebeck_coefficient_by_axis_microvolt_per_K": {"best conducting": {"300 K": [-588, -391, -203, -74], "600 K": [-688, -490, -295, -121], "900 K": [-738, -539, -342, -153]}, "second": {"300 K": [-583, -386, -197, -55], "600 K": [-671, -473, -277, -98], "900 K": [-719, -520, -323, -133]}, "third": {"300 K": [-595, -398, -209, -92], "600 K": [-707, -509, -315, -147], "900 K": [-762, -564, -367, -180]}}, "conductivity_over_relaxation_time_1e18_per_ohm_m_s": {"300 K": [0.016, 0.16, 1.5, 11], "600 K": [0.012, 0.12, 1.2, 9.1], "900 K": [0.0088, 0.088, 0.86, 7.0]}, "conductivity_over_relaxation_time_by_axis_1e18_per_ohm_m_s": {"best conducting": {"300 K": [0.024, 0.24, 2.3, 18], "600 K": [0.019, 0.19, 1.8, 15], "900 K": [0.014, 0.14, 1.4, 11]}, "second": {"300 K": [0.018, 0.18, 1.7, 12], "600 K": [0.013, 0.13, 1.3, 9.0], "900 K": [0.0089, 0.089, 0.86, 6.7]}, "third": {"300 K": [0.0048, 0.048, 0.48, 4.0], "600 K": [0.0042, 0.042, 0.41, 3.6], "900 K": [0.0035, 0.035, 0.34, 3.1]}}, "fermi_level_above_the_conduction_band_bottom_eV": {"300 K": [-0.11, -0.05, 0.02, 0.14], "600 K": [-0.29, -0.17, -0.05, 0.11], "900 K": [-0.5, -0.32, -0.14, 0.07]}, "conductivity_mass_in_electron_masses": {"300 K": [1.8, 1.8, 1.9, 2.5], "600 K": [2.3, 2.3, 2.4, 3.1], "900 K": [3.2, 3.2, 3.3, 4.0]}, "seebeck_mass_in_electron_masses": {"300 K": [2.1, 2.1, 2.1, 2.4], "600 K": [2.2, 2.2, 2.2, 2.2], "900 K": [2.2, 2.2, 2.1, 2.0]}, "highest_power_factor_over_relaxation_time_1e10_W_per_m_K2_s": {"300 K": 6.8, "600 K": 14, "900 K": 17}, "doping_at_that_power_factor_per_cm3": {"300 K": 3e+20, "600 K": 5e+20, "900 K": 6e+20}, "seebeck_coefficient_at_that_power_factor_microvolt_per_K": {"300 K": -135, "600 K": -168, "900 K": -187}, "gap_of_these_bands_eV": 5.81}, "ground_state": {"method": "r²SCAN", "program": "dft", "energy_above_hull_meV_per_atom": 0, "magnetic_order": "none"}, "notes_on_the_results": {"notes": ["The bands are r²SCAN's, corrected by a fit to HSE06's own levels at 64 k-points. Near the edges the fit misses a point that is left out of it by about 28 meV, on average.", "The bands have a gap of 5.81 eV, against a gap of 4.45 eV in r²SCAN with spin–orbit coupling.", "Within 0.3 eV of their bottom, the conduction bands have minima at the zone-boundary point k = (0.5, 0, 0) (one valley) and at the zone-boundary point k = (0.5, −0.5, 0.5) (one valley, 0.13 eV higher). Here k is in the reciprocal axes of the conventional cell. Near the valence band's top the fit misses one of HSE06's own levels by 100 meV. Valleys with a barrier of under 15 meV between them count as one."]}, "run_times": {"this_property": ["r²SCAN+SOC single point with band energies, 7 runs (19 atoms, 48 k-points): from 23 s (bands at 10 k-points) to 49 s (bands at 61 k-points) on 16 vCPUs (AMD EPYC), summing to 4.3 min.", "Gaussian-process model of a hybrid's correction to the bands, 5 runs: 2 to 4 s each on 4 vCPUs (AMD EPYC), summing to 14 s.", "HSE06+SOC single point with band energies, 8 runs (19 atoms, 18 k-points, light settings): from 71 s (bands at 6 k-points) to 93 s (bands at 9 k-points) on 32 vCPUs (AMD EPYC), summing to 11 min.", "BoltzTraP2, band interpolation and Boltzmann transport (19 atoms, 21 bands, 243 irreducible k-points): 6 s on 4 vCPUs (AMD EPYC).", "BoltzTraP2, band interpolation and search for valleys (19 atoms, 21 bands, 243 irreducible k-points): 2 s on 4 vCPUs (AMD EPYC).", "Together these used 6.8 vCPU-hours."]}}